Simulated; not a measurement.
{"formula": "LiBaPuO3", "space_group": "P2_1/m", "property": "effective masses", "method": {"name": "r²SCAN without spin–orbit coupling or phonons, as the bare bands' conductivity masses, averaged over each edge's carriers at 300 K", "program": "The DFT code and BoltzTraP2 26.3.1"}, "notes": ["A carrier's mass is the harmonic mean over directions.", "The distance to the next band is the least at one k-point, among the states within 0.1 eV of the edge.", "The masses are averaged over magnetic domains.", "The moments are held in their order, which a real crystal may have lost at 300 K. Another order, even of nearly the same energy, can halve or double a heavy mass.", "Values are capped at 50 mₑ. A heavier mass is only rough, and the interpolation's noise can make it far too light.", "In reality an actinide's 5f bands are much changed by spin–orbit coupling and by correlation, which are left out, so the figures for any edge that is made of them are only a rough guide.", "Coordinates of k are in the reciprocal axes of the conventional cell.", "The remaining notes are on the crystal's structure and ground state.", "A partly filled 5f shell has several states in r²SCAN, and a calculation can end in one that is up to 0.1 eV per atom above the lowest, with another gap and another ranking of the magnetic orders.", "r²SCAN puts the filled 5f levels of plutonium too high and the empty ones too low, so the real gap may be much wider than r²SCAN's, as it was by 1.5 to 2 eV in our tests of three dioxides.", "The ground state's two gaps alone don't show whether spin–orbit coupling has inverted the bands.", "With spin–orbit coupling a gap in r²SCAN is usually too narrow, unless the bands are inverted, so it needn't be nearer the real one than the gap without.", "r²SCAN can choose the wrong magnetic order, or give one to a crystal that really has none."], "caution": "Some of these results are doubtful; see the notes after them.", "structure": {"cell": {"a": 7.416, "b": 3.55, "c": 7.52, "beta": 102.78}, "sites": [["Li", "2e", 0.0915, 0.25, 0.0785], ["Ba", "2e", 0.7336, 0.25, 0.185], ["Pu", "2e", 0.6753, 0.25, 0.6643], ["O", "2e", 0.3472, 0.25, 0.5601], ["O", "2e", 0.3555, 0.25, 0.133], ["O", "2e", 0.978, 0.25, 0.8288]], "relaxed_in": "r²SCAN", "starting_structure": "a calculated one from the Alexandria database"}, "values": {"electron_mass_mₑ": 0.65, "electron_masses_by_direction_mₑ": {"along b": 0.41, "at 8° from c": 0.51, "at 8° from the normal to the bc plane": 5.1}, "electron_density_of_states_mass_mₑ": 1.0, "effective_density_of_conduction_states_at_300_K_per_cm3": 2.6e+19, "conduction_bottom_at": "Γ", "distance_to_the_next_conduction_band_of_its_spin_eV": 0.24, "hole_mass_mₑ": 13, "hole_masses_by_direction_mₑ": {"along b": 4.5, "at 4° from c": "over 50", "at 4° from the normal to the bc plane": "over 50"}, "hole_density_of_states_mass_mₑ": 16, "effective_density_of_valence_states_at_300_K_per_cm3": 1.6e+21, "valence_top_at": "zone-boundary point k = (0.5, 0.5, 0)", "distance_to_the_next_valence_band_of_its_spin_eV": 0.02}, "ground_state": {"method": "r²SCAN", "program": "dft", "energy_above_hull_meV_per_atom": 15, "magnetic_order": "antiferromagnetic"}, "notes_on_the_results": {"notes": ["Spin–orbit coupling, which is left out, takes much of r²SCAN's gap, so the real masses may be far from these, and even several times lighter.", "Holes, whose edge lies at the zone-boundary point k = (0.5, 0.5, 0): 4.45 mₑ along b, 120 at 4° from c and 380 at 4° from the normal to the bc plane, with a harmonic mean of 12.8. Their density-of-states mass, with all bands and valleys, is 15.8 mₑ. At the edge's own wavevector, the next band of its spin lies 0.18 eV lower. Among the states within 0.1 eV of the edge, that vertical distance falls to about 0.02 eV.", "HSE06 puts the valence top at Γ, so the holes' masses may differ from these.", "The gap of these bands, 0.48 eV, is well under HSE06's, 1.65, so their edges may be other states than the real ones, or have other shapes.", "The remaining notes are on the crystal's structure and ground state.", "The ground state's moments on plutonium are the spins alone, without the orbital moments that spin–orbit coupling brings. The real moments on plutonium, and their order, may be quite different, or they may vanish.", "A distortion to a lower symmetry strains the crystal by up to 0.5% and shifts atoms by up to 0.02 Å, which is averaged out in the structure that is given."], "on_the_method": {"known_error": "We have no test on magnets or on bands as narrow as its holes', whose masses depend strongly on the functional, and whose real carriers often hop as small polarons."}}, "run_times": {"this_property": ["r²SCAN single point with band energies, 5 runs (12 atoms, 192 k-points, spin-polarised): from 3.1 min (bands at 266 k-points) to 11 min (bands at 320 k-points) on 16 vCPUs, summing to 31 min.", "BoltzTraP2, band interpolation and Boltzmann transport (12 atoms, 10 bands, 680 irreducible k-points): 15 s on 4 vCPUs (AMD EPYC).", "Together these used 8.2 vCPU-hours."]}}